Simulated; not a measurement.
{"film": "amorphous In–Ga oxide (In:Ga = 1:1)", "defect": "one added H", "method": "Plane-wave PAW DFT in VASP 6.6.1, with the potentials In_d, Ga_d_GW, Zn, O and H, at 450 eV, in a periodic amorphous cell of about 72 metal atoms, made self-consistent at the one k-point (¼, ¼, ¼). Each run begins with a rough one in PBEsol, which in a charged cell gives a BRMIX warning, as it starts from neutral atoms. Every run is a single point at a structure that r²SCAN relaxed in our DFT code, in a cell that a learned potential had quenched. A defect's structure is a minimum from a search about one site. It needn't be the lowest there, nor its charge the stable one. The cell has one defect for about 100 O, and a uniform background cancels any charge. Its O are matched to the perfect film's by the least movement, which also names any vacant site, and a distance from the defect is from the nearest of that site and its H. The O K edge is the absorption of X-rays by one O's 1s electron, in the dipole approximation, as the mean of three polarisations. The cell is made self-consistent, without spin, with a whole 1s electron or half of one taken from that O and from the cell, in the meta-GGA r²SCAN or LAK. With that density held, the empty levels are found at four special k-points. A line's energy is its level, plus the cost in total energy of the whole hole in the same functional, plus one constant for each method, which puts crystalline ZnO's highest peak at 537.6 eV, the median of seven published spectra, which span 1.1 eV. Lines are Gaussians, 1 eV wide at half height, and there are no vibrations or excitations of a second electron. Everything is for 528 to 548 eV. The edge is where the cross-section first reaches 0.25 Mb, the mean energy is weighted by it, and a peak is a maximum that stands out by 3% of the highest. An initial-state shift is the depth of r²SCAN's 1s level with no hole, less the mean in the perfect cell. For that, the levels of the half of the atoms that lie furthest from the defect are aligned with the perfect cell's. The O is the hydroxyl's, or at a vacancy the one within 4 Å whose level the vacancy changes most, up or down. It's compared with the O at the same site of the perfect film. A film's spectrum would be the mean over all its O. The initial-state shifts aren't corrected for the charged defect's periodic images or background. In, Ga and Zn count as bonded to O within 2.65, 2.35 and 2.5 Å, and to H within 2.45, 2.2 and 2.25, and H to O within 1.3.", "film's_making": "The film is modelled by 8 cubic, periodic and stoichiometric cells of 180 atoms, with no surface and no hydrogen of their own. A learned potential cooled each from a melt, at 10 K/ps from 1,900 to 700 K, at no pressure. r²SCAN relaxed the cells to zero pressure, though a cube keeps a shear stress of about 1 GPa, and aged them: it put a vacancy (neutral, and +2) or a proton at each O, or a hydride beside each metal atom, relaxed, undid that and relaxed again, and kept any form that was over 0.04 eV lower with no O–O or metal–metal bond. A wider search can still find lower ones. A sputtered or ALD film isn't made so, and its structure may differ.", "known_errors": "At three sites in r²SCAN with a whole hole, a 3×3×3 mesh in place of the four k-points changed the cross-section by 1% on average, and moved the edge and peaks by at most 0.1 eV, though a faint peak can come or go. No larger cell was tried, and no second code has repeated a spectrum.", "lab_check": "Six measured peaks of crystalline β-Ga₂O₃, In₂O₃ and Mg(OH)₂ were compared with our nearest ones. On the scale that we had fixed beforehand, from the highest peaks of ZnO and MgO, r²SCAN's with a whole hole were 1.0 eV off on average, or 30% of the peaks' spacing, which misses our bar of 15%. That matched different peaks of MgO, so after seeing the spectra we set the scale here on ZnO alone. On it the miss is 0.5 eV (15%) with a whole hole in either functional, which is no fresh test. Half a hole does as well on the oxides, but gives no separate first peak in the hydroxide. The heights weren't checked, and we found no measured spectrum of a film like these or of a defect.", "series": "O K edges: added H atoms in amorphous In–Ga oxide (In:Ga = 1:1)", "cell": {"name": "cell 2, site 170", "atoms_with_no_defect": "In36 Ga36 O108", "side_Å": 13.21, "film's_density_g/cm³": 6.02}, "charge": "+1", "hydrogen_is": "a hydroxyl", "atoms_within_4_Å_of_the_defect_or_described_below,_by_their_numbers_in_this_cell,_xyz_in_Å": "H 180: 0.00 0.00 0.00; O 134: -0.63 0.19 0.73; O 78: 1.34 -0.07 -1.28; In 30: 0.20 1.88 1.74; O 117: 0.25 2.55 -0.41; O 170: 2.05 0.69 1.63; Ga 66: 1.75 1.74 -1.33; In 13: -2.67 0.82 0.45; O 95: -1.09 -2.49 1.00; Ga 36: -1.05 -1.19 2.50; Ga 68: -1.85 -2.32 -0.66; Ga 45: 2.83 -1.13 -0.85; O 90: -2.96 -0.91 -0.68; O 113: -0.70 -2.43 -2.10; O 149: -0.05 0.45 3.40; O 146: 0.87 -1.93 2.72; In 4: 0.76 -1.31 -3.10; O 171: -2.70 -0.21 2.25; Ga 70: 1.66 -0.31 3.09; O 81: 2.56 -2.43 0.38; In 17: 0.75 -3.50 0.91; O 76: -2.19 2.54 1.81; O 89: 3.04 2.53 -0.25", "O": "atom 134", "is": "a hydroxyl's O", "neighbours_(and_how_many_O_each_metal_has)": "In at 2.13 Å (6 O), In at 2.16 Å (5 O), Ga at 2.28 Å (6 O); H at 0.985 Å", "from_the_defect_Å": 0.99, "in_the_perfect_film": "Ga at 1.85 Å (5 O), In at 2.07 Å (5 O), In at 2.09 Å (6 O)", "moved_from_there_Å": 0.48, "initial-state_shift_in_r²SCAN_eV": 0.85, "of_which_the_change_from_the_perfect_film_eV": 1.14, "absorption_in_the_perfect_film": {"cross-section_in_Mb_at_every_0.5_eV_from_528_eV": {"r²SCAN, whole hole": "0.00 0.00 0.00 0.00 0.01 0.03 0.11 0.25 0.46 0.78 1.02 0.90 0.68 0.58 0.51 0.46 0.44 0.48 0.56 0.64 0.71 0.75 0.68 0.66 0.74 0.78 0.71 0.59 0.51 0.48 0.47 0.49 0.49 0.46 0.40 0.41 0.43 0.43 0.40 0.36 0.34", "r²SCAN, half a hole": "0.00 0.00 0.00 0.00 0.02 0.07 0.15 0.26 0.41 0.68 0.90 0.91 0.89 0.80 0.64 0.52 0.49 0.51 0.59 0.68 0.74 0.77 0.75 0.79 0.90 0.92 0.83 0.73 0.66 0.63 0.64 0.64 0.61 0.51 0.47 0.50 0.53 0.53 0.48 0.44 0.40", "LAK, whole hole": "0.00 0.00 0.00 0.00 0.01 0.04 0.12 0.27 0.49 0.79 0.96 0.82 0.66 0.57 0.50 0.46 0.43 0.46 0.55 0.63 0.69 0.70 0.65 0.64 0.71 0.74 0.68 0.57 0.50 0.45 0.44 0.47 0.48 0.46 0.42 0.43 0.43 0.41 0.38 0.34 0.32"}, "peaks_in_eV_(and_Mb)": {"r²SCAN, whole hole": "533.0 (1.03), 538.4 (0.75), 540.4 (0.78), 546.1 (0.43)", "r²SCAN, half a hole": "533.2 (0.92), 540.3 (0.93), 546.2 (0.54)", "LAK, whole hole": "533.0 (0.96), 538.3 (0.71), 540.4 (0.74), 544.1 (0.48)"}, "edge_eV": {"r²SCAN, whole hole": 531.51, "r²SCAN, half a hole": 531.47, "LAK, whole hole": 531.44}, "mean_energy_eV": {"r²SCAN, whole hole": 538.94, "r²SCAN, half a hole": 539.21, "LAK, whole hole": 538.93}}, "absorption_with_the_defect": {"cross-section_in_Mb_at_every_0.5_eV_from_528_eV": {"r²SCAN, whole hole": "0.00 0.00 0.00 0.00 0.00 0.00 0.00 0.00 0.02 0.07 0.14 0.27 0.50 0.73 0.74 0.69 0.67 0.76 1.00 1.08 0.98 0.86 0.81 1.04 1.20 1.08 0.93 0.76 0.60 0.49 0.40 0.38 0.41 0.42 0.41 0.41 0.38 0.36 0.36 0.36 0.39", "r²SCAN, half a hole": "0.00 0.00 0.00 0.00 0.00 0.00 0.00 0.01 0.05 0.10 0.17 0.29 0.49 0.66 0.64 0.59 0.56 0.54 0.58 0.65 0.75 0.82 0.88 1.02 1.19 1.44 1.51 1.28 1.01 0.75 0.60 0.56 0.57 0.53 0.52 0.51 0.46 0.42 0.42 0.47 0.51", "LAK, whole hole": "0.00 0.00 0.00 0.00 0.00 0.00 0.00 0.00 0.02 0.06 0.13 0.25 0.48 0.72 0.77 0.73 0.72 0.80 1.01 1.01 0.89 0.81 0.76 0.95 1.14 1.04 0.89 0.77 0.61 0.51 0.42 0.37 0.39 0.42 0.41 0.39 0.37 0.36 0.36 0.37 0.40"}, "peaks_in_eV_(and_Mb)": {"r²SCAN, whole hole": "534.7 (0.76), 537.4 (1.09), 540.0 (1.20), 544.4 (0.42)", "r²SCAN, half a hole": "534.6 (0.67), 540.8 (1.52)", "LAK, whole hole": "534.8 (0.78), 537.2 (1.05), 540.0 (1.14), 544.5 (0.42)"}, "edge_eV": {"r²SCAN, whole hole": 533.45, "r²SCAN, half a hole": 533.37, "LAK, whole hole": 533.49}, "mean_energy_eV": {"r²SCAN, whole hole": 539.69, "r²SCAN, half a hole": 540.36, "LAK, whole hole": 539.7}}, "change_from_the_perfect_film_eV": {"edge": {"r²SCAN, whole hole": 1.94, "r²SCAN, half a hole": 1.9, "LAK, whole hole": 2.05}, "mean energy": {"r²SCAN, whole hole": 0.75, "r²SCAN, half a hole": 1.15, "LAK, whole hole": 0.78}}, "run_times": ["r²SCAN ground state, with core levels and field gradients, in VASP, 2 runs (180 to 181 atoms): 407 to 749 s each on 16 vCPUs (AMD EPYC).", "r²SCAN single point with a core hole, and its absorption at that density, in VASP, 2 runs (180 to 181 atoms): 2,356 to 2,585 s each on 16 vCPUs (Intel Xeon).", "r²SCAN single point with half a core hole, and its absorption at that density, in VASP, 2 runs (180 to 181 atoms): 2,027 to 2,725 s each on 16 vCPUs (AMD EPYC, Intel Xeon).", "LAK single point with a core hole, and its absorption at that density, in VASP, 2 runs (180 to 181 atoms): 2,816 to 3,151 s each on 16 vCPUs (Intel Xeon).", "LAK ground state, with core levels and field gradients, in VASP, 2 runs (180 to 181 atoms): 557 to 753 s each on 16 vCPUs (Intel Xeon)."]}